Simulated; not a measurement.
{"material": "amorphous Co₄₀B₃₄Fe₂₆", "nominal_atomic_percent": {"B": 34.0, "Co": 40.0, "Fe": 26.0}, "how_its_cells_were_made": "The learned potential PET-OMat-S 1.0 cooled 4 melts of about 100 atoms (starting temperature 2500 to 2700 K) at 69 to 74 K/ps, with its pressure corrected to DFT's, to 45% of their starting temperature, and then to 300 K in a few ps. VASP, in r²SCAN at one k-point, with collinear spin from a ferromagnetic start, then relaxed each glass's atoms and volume at 0 K. So fast a quench leaves more disorder than a real glass has, and the composition may really crystallise or unmix.", "cell": "Number 3 of 4. One cell's values scatter about the glass's.", "atoms_in_the_cell": {"B": 34, "Co": 40, "Fe": 26}, "structure": {"method": "A learned potential's quench, relaxed in r²SCAN by VASP.", "cubic_cell_side_angstrom": 9.715, "positions_angstrom": {"B": [[7.55, 2.49, 5.64], [3.49, 2.21, 5.9], [7.7, 5.43, 3.84], [5.24, 0.99, 8.43], [7.1, 4.67, 2.3], [5.17, 9.18, 3.7], [4.47, 9.05, 5.25], [2.86, 5.91, 7.51], [6.79, 1.68, 2.15], [4.33, 3.73, 0.82], [0.26, 2.46, 8.71], [5.61, 4.2, 7.58], [8.13, 2.78, 8.9], [0.86, 0.84, 5.49], [4.43, 6.82, 0.48], [9.4, 2.83, 3.11], [1.49, 7.19, 7.7], [9.18, 6.5, 3.53], [6.18, 7.46, 1.0], [2.95, 8.97, 0.37], [1.21, 8.92, 4.93], [8.48, 8.57, 6.78], [0.98, 3.71, 5.74], [1.59, 5.42, 5.2], [7.66, 8.93, 3.62], [1.45, 4.99, 1.6], [2.5, 4.23, 8.06], [8.71, 5.65, 6.79], [0.11, 9.47, 1.52], [1.67, 8.82, 1.89], [8.93, 9.05, 8.43], [2.23, 2.12, 8.82], [0.99, 0.83, 8.51], [3.81, 3.55, 3.91]], "Co": [[6.05, 3.5, 9.55], [4.21, 1.74, 0.34], [5.4, 7.31, 4.85], [5.6, 5.39, 1.26], [8.64, 0.98, 2.62], [2.69, 7.2, 1.44], [9.48, 2.33, 4.95], [4.15, 1.26, 4.12], [0.38, 7.18, 5.63], [1.44, 6.23, 3.39], [3.01, 2.43, 2.35], [5.43, 3.1, 2.43], [7.92, 3.05, 1.26], [9.62, 4.41, 9.37], [2.45, 3.65, 0.25], [3.12, 0.32, 8.27], [6.65, 1.21, 0.16], [7.56, 3.34, 3.79], [9.2, 6.95, 8.26], [2.92, 4.11, 6.0], [6.67, 2.45, 7.45], [8.91, 9.61, 5.07], [4.19, 5.12, 8.91], [9.01, 3.5, 7.05], [9.32, 4.94, 4.95], [0.08, 8.38, 3.26], [6.9, 9.43, 8.05], [9.07, 0.94, 0.03], [5.04, 0.97, 6.45], [0.98, 5.27, 7.09], [6.61, 1.12, 4.1], [3.44, 4.93, 2.22], [5.64, 5.11, 3.72], [4.87, 8.38, 7.14], [7.95, 8.43, 0.43], [7.33, 6.97, 2.56], [3.34, 7.53, 8.67], [7.44, 4.88, 8.18], [7.12, 7.03, 6.91], [7.92, 7.3, 4.81]], "Fe": [[1.04, 8.54, 9.42], [0.15, 6.92, 1.3], [4.05, 2.8, 7.87], [1.36, 0.9, 3.34], [7.0, 4.82, 5.84], [5.06, 8.97, 0.05], [5.96, 6.8, 8.78], [3.55, 5.73, 4.41], [2.76, 7.46, 5.99], [8.76, 1.13, 7.16], [0.59, 2.82, 1.34], [2.78, 0.3, 5.82], [7.81, 5.82, 0.52], [2.89, 8.37, 3.75], [1.56, 2.13, 6.89], [6.67, 9.14, 5.69], [1.58, 3.8, 3.64], [9.22, 4.8, 2.38], [4.78, 7.3, 2.58], [4.79, 5.9, 6.65], [0.86, 9.07, 7.05], [5.33, 3.19, 5.36], [1.73, 5.89, 9.39], [1.84, 0.95, 0.78], [3.78, 0.09, 2.08], [6.39, 9.34, 2.07]]}}, "density": {"method": "The volume that VASP's r²SCAN gave after the learned potential's quench.", "known_error": "Against 31 measured amorphous metals it was 3% high on average, and its root-mean-square error in a change was 9%.", "g_per_cm3": 7.56}}